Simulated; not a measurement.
{"formula": "NaSn2(PO4)3", "space_group": "R-3", "property": "Seebeck coefficient against doping and temperature", "of": {"carriers": "electrons"}, "method": {"name": "Boltzmann equation at a constant relaxation time, on r²SCAN's bands with spin–orbit coupling", "program": "The DFT code and BoltzTraP2 26.3.1", "known_error": "In our only tests with gaps over 1 eV in r²SCAN, on three oxides and TiCoSb, whose gaps reach 2.2 eV, it fell short of all 14 measured coefficients, typically by a third."}, "notes": ["BoltzTraP2 interpolated the bands from 62 k-points that symmetry leaves distinct, and misses further points near the edges by about 3 meV.", "Each mass is that of one parabolic band with as many electrons and the same conductivity or Seebeck coefficient.", "The values without an axis are for grains of all orientations side by side.", "While one sign of carrier conducts, the coefficient depends on how the relaxation time changes with energy, and not on its length. The second set of values has scattering in proportion to the density of states, which in doped crystals missed measurements by more, nearly always falling short, and sometimes had the wrong sign.", "The highest power factor is sought among the dopings of 10¹⁷ to 10²¹ per cm³ that give the coefficient the carriers' own sign, and leave the Fermi level within 0.5 eV of the gap.", "Doping only moves the Fermi level in the static crystal's bands, which is crude at 10²¹ per cm³. Phonon drag and polarons are left out, and whether the crystal can be so doped or so heated isn't calculated.", "The remaining notes are on the crystal's structure and ground state.", "The gap in r²SCAN is typically 20 to 30% too narrow, by our tests."], "caution": "Some of these results are doubtful; see the notes after them.", "structure": {"cell": {"a": 8.577, "c": 22.447}, "sites": [["Na", "3a", 0, 0, 0], ["Na", "3b", 0, 0, 0.5], ["Sn", "6c", 0, 0, 0.1451], ["Sn", "6c", 0, 0, 0.3531], ["P", "18f", 0.0011, 0.2928, 0.7498], ["O", "18f", 0.0037, 0.8032, 0.1925], ["O", "18f", 0.0131, 0.1872, 0.0862], ["O", "18f", 0.0488, 0.2179, 0.6953], ["O", "18f", 0.0569, 0.2049, 0.4113]], "relaxed_in": "r²SCAN", "starting_structure": "a calculated one from the Materials Project"}, "values": {"net_doping_per_cm3": [1e+18, 1e+19, 1e+20, 1e+21], "seebeck_coefficient_microvolt_per_K": {"300 K": [-407, -216, -70, null], "600 K": [-497, -302, -126, null], "900 K": [-551, -354, -170, null]}, "seebeck_coefficient_with_scattering_by_density_of_states_microvolt_per_K": {"300 K": [-357, -172, -46, null], "600 K": [-448, -254, -89, null], "900 K": [-500, -304, -124, null]}, "seebeck_coefficient_by_axis_microvolt_per_K": {"a": {"300 K": [-407, -216, -70, null], "600 K": [-497, -301, -126, null], "900 K": [-550, -354, -169, null]}, "c": {"300 K": [-407, -216, -70, null], "600 K": [-498, -302, -127, null], "900 K": [-552, -355, -172, null]}}, "conductivity_over_relaxation_time_1e18_per_ohm_m_s": {"300 K": [0.054, 0.54, 5.2, null], "600 K": [0.053, 0.52, 5.1, null], "900 K": [0.051, 0.51, 4.9, null]}, "conductivity_over_relaxation_time_by_axis_1e18_per_ohm_m_s": {"a": {"300 K": [0.053, 0.53, 5.1, null], "600 K": [0.052, 0.52, 5.0, null], "900 K": [0.05, 0.5, 4.8, null]}, "c": {"300 K": [0.056, 0.56, 5.4, null], "600 K": [0.054, 0.54, 5.3, null], "900 K": [0.053, 0.53, 5.1, null]}}, "fermi_level_above_the_conduction_band_bottom_eV": {"300 K": [-0.06, 0.01, 0.15, null], "600 K": [-0.17, -0.04, 0.13, null], "900 K": [-0.3, -0.12, 0.1, null]}, "conductivity_mass_in_electron_masses": {"300 K": [0.52, 0.52, 0.54, null], "600 K": [0.54, 0.54, 0.56, null], "900 K": [0.55, 0.55, 0.57, null]}, "seebeck_mass_in_electron_masses": {"300 K": [0.51, 0.51, 0.52, null], "600 K": [0.51, 0.52, 0.52, null], "900 K": [0.52, 0.52, 0.53, null]}, "highest_power_factor_over_relaxation_time_1e10_W_per_m_K2_s": {"300 K": 3.0, "600 K": 8.1, "900 K": 15}, "doping_at_that_power_factor_per_cm3": {"300 K": 3e+19, "600 K": 9e+19, "900 K": 2e+20}, "seebeck_coefficient_at_that_power_factor_microvolt_per_K": {"300 K": -130, "600 K": -136, "900 K": -131}, "gap_of_these_bands_eV": 4.59}, "ground_state": {"method": "r²SCAN", "program": "dft", "energy_above_hull_meV_per_atom": 0, "magnetic_order": "none"}, "notes_on_the_results": {"notes": ["The bands have a gap of 4.59 eV, against a gap of 4.58 eV without spin–orbit coupling.", "Within 0.3 eV of their bottom, the conduction bands have minima at Γ (one valley).", "A null Seebeck coefficient at one doping is where the Fermi level would lie over 0.5 eV beyond the gap, which wasn't calculated."]}, "run_times": {"this_property": ["r²SCAN+SOC single point with band energies, 3 runs (36 atoms, 25 k-points): from 15 s (bands at 17 k-points) to 2.0 min (bands at 67 k-points) on 16 vCPUs, summing to 2.9 min.", "BoltzTraP2, band interpolation and Boltzmann transport (36 atoms, 20 bands, 62 irreducible k-points): 4 s on 4 vCPUs (AMD EPYC).", "BoltzTraP2, band interpolation and search for valleys (36 atoms, 20 bands, 62 irreducible k-points): 1 s on 4 vCPUs (AMD EPYC).", "Together these used 46 vCPU-minutes."]}}